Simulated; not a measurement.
{"formula": "InP", "space_group": "F-43m", "property": "point defect", "of": {"defect": "B on In's site"}, "method": {"name": "HSE06 supercell at one k-point, with the atoms relaxed from where r²SCAN+rVV10 left them after a search in PBEsol, and corrected for its size, with r²SCAN+rVV10's changes of energy in a larger supercell of 128 atoms", "program": "VASP 6.6.1, with our DFT code for the band gap and the permittivities, and pydefect 0.10.1 for the correction", "known_error": "This sort of defect wasn't checked systematically, but donors' levels deeper than 0.1 eV were 0.3 eV from measured ones on average, and anion vacancies' 0.5 eV; those tests had no larger supercell and no relaxation in the hybrid. This method failed a later check on impurities of many sorts, though it would have passed without the cases in Ge. It missed 11 of 52 measured levels, and we allowed at most a fifth. With each missed one put at a band edge, it was off by 17% of the gap on average, and a guess of mid-gap by 24%. That leaves out 54 more, which it hadn't settled or hadn't been run for. Of the 33 in hosts other than Ge it missed 2, and was off by 9%, against that guess's 24%."}, "notes": ["Charges from +2 to −4 were calculated, in a supercell of 54 atoms whose images lie 12.5 Å apart. There, at one mean-value k-point, away from Γ, VASP relaxed 28 defect structures with PBEsol, and then, with r²SCAN+rVV10, the best at each charge that the defect held. A relaxation stops, often at its first step in the second functional, once it is predicted to gain under 4 meV more in the first or 8 meV in the second, and that gain is counted. One that runs out of steps may have up to 50 meV left. The size correction (after Kumagai and Oba) uses a static permittivity of 12.5.", "An electron that might trap itself beside it wasn't sought. Only the nearest neighbours are listed, so longer bonds may be left out."], "caution": "The crystal's structure or ground state is in some doubt; see the notes after the results.", "values": {"host_band_gap_eV": 1.42, "stable_charges": [0], "transition_levels": []}, "structure": {"cell": {"a": 5.886}, "sites": [["In", "4a", 0, 0, 0], ["P", "4c", 0.25, 0.25, 0.25]], "relaxed_in": "r²SCAN+rVV10", "starting_structure": "a measured one from the Crystallography Open Database"}, "ground_state": {"method": "r²SCAN+rVV10", "program": "our DFT code", "energy_above_hull_meV_per_atom": 0, "magnetic_order": "none"}, "notes_on_the_results": {"notes": ["VASP then relaxed the perfect cell and six of the defect's structures in HSE06, on the same lattice but without dispersion forces. The perfect cell's atoms hardly moved. The valence-band top is the perfect cell's highest level, moved by r²SCAN's step from its k-point to the true top, and the gap of 1.4 eV is HSE06's by our DFT code.", "With r²SCAN+rVV10, VASP also relaxed the states that are stable or nearly so in a larger supercell, of 128 atoms whose images lie 16.6 Å apart, and corrected them likewise. That changed their energies by −0.25 eV at 0. HSE06 wasn't run in that cell, and its energies at those charges are given the same changes.", "The defect is neutral at every Fermi level, with no level found in the gap. No positive state was found to be stable in the gap (though the crossing (+2/0) lies only 0.43 eV inside the valence band). No negative state was found to be stable in the gap.", "Counting from the valence-band top, the study from r²SCAN+rVV10's energies, in the same gap, has no level in the gap.", "At a charge of 0, it has 4 P at 2.10 Å, where In had 4 P at 2.55 Å.", "The defect's own relaxation in HSE06 gained 0.01 eV at +2, 0.00 eV at 0, 0.00 eV at −1, 0.01 eV at −2, 0.01 eV at −3 and 0.01 eV at −4.", "The functionals r²SCAN+rVV10, HSE06 and DD-RSH-CAM agree that this defect stays neutral, with no donor or acceptor level. These results aren't independent: each hybrid starts from r²SCAN+rVV10's structures and spins and tries no other charge, and r²SCAN+rVV10 takes HSE06's band edges.", "Across a series of dopants on In's site in this crystal, r²SCAN+rVV10, HSE06 and DD-RSH-CAM mostly agree on the trend of the levels that all three give as values. Among 12 dopants, 31 pairs of those levels have the same charges and lie at least 5% of the gap apart in some functional, and all three put 28 of these pairs in the same order. That leaves out any level that one of them doesn't settle, on which they may agree less. On whether a dopant can turn positive, negative, both or neither anywhere in the gap, they agree for 19 of the 21 whose stable charges all three give.", "The remaining notes are on the crystal's structure and ground state.", "At its size, the gap in r²SCAN+rVV10 is typically 20 to 40% too narrow, by our tests, and can be under half the real one."]}, "run_times": {"this_property": ["Our DFT code, r²SCAN single point, 2 runs (2 atoms): 2 s (6×6×6 k-mesh) and 3 s (9×9×9 k-mesh) on 4 vCPUs (Intel Xeon).", "Our DFT code, r²SCAN single point with band energies, 3 runs (2 atoms): from 4 s (7×7×7 k-mesh, bands at 4 k-points) to 7 s (6×6×6 k-mesh, bands at 45 k-points) on 4 vCPUs, summing to 17 s.", "Our DFT code, HSE06 single point with band energies (2 atoms, 7×7×7 k-mesh, bands at 2 k-points): 11 s on 16 vCPUs (AMD EPYC).", "Our DFT code, r²SCAN DFPT Γ-point phonons, permittivity and Born charges with their ground state (2 atoms, 432 k-points, 2,000-point k-mesh for the density and further k-points of its own for the field's response): 14 s on 4 vCPUs (AMD EPYC).", "pydefect, finite-size charge corrections, 37 runs: 2 to 3 s each on 4 vCPUs, summing to 83 s.", "Its runs, timed or not, include those on the perfect crystal, and the semilocal search for the defect's structures."]}}